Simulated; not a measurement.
{"formula": "Sn4As3", "space_group": "R-3m", "property": "the optical frequencies, with the atoms that move in each", "method": {"name": "lattice dynamics at Γ, starting from the crystal as relaxed in r²SCAN+rVV10", "program": "our DFT code", "run_in": "r²SCAN+rVV10", "as_run": ["Our DFT code calculated the vibrations at Γ from displacements in r²SCAN+rVV10, for the relaxed crystal."], "in_general": "The harmonic frequencies at the zone centre of the primitive cell are calculated in the ground state's own method and magnetic order, for a metal or an insulator. They leave out the longitudinal shift, anharmonicity and the rest of the zone, so they can't show that a crystal is stable. Against 15 or more crystals' measurements, r²SCAN's and HSE06's highest frequency was typically 2 or 3% off, more if soft. Our DFT code gives the force constants, or VASP the forces on displaced atoms, from which our own scripts take them. The scripts impose the crystal's symmetry and the acoustic sum rule, and find the modes."}, "notes": ["Our DFT code calculated the vibrations at Γ from displacements in r²SCAN+rVV10, for the relaxed crystal."], "structure": {"cell": {"a": 4.092, "c": 36.103}, "sites": [["Sn", "6c", 0, 0, 0.1357], ["Sn", "6c", 0, 0, 0.289], ["As", "3a", 0, 0, 0], ["As", "6c", 0, 0, 0.4297]], "relaxed_in": "r²SCAN+rVV10", "starting_structure": "a calculated one from the Materials Project"}, "values": {"lowest_optical_vibration_at_Γ_in_cm⁻¹": 47, "highest_vibration_at_Γ_without_the_longitudinal_shift_in_cm⁻¹": 172}, "notes_on_the_results": {"notes": ["Optical vibrations at Γ in cm⁻¹, each with the element that has the largest share of its kinetic energy: 47 (×2, 79% Sn), 57 (×2, 75% Sn), 75 (71% Sn), 85 (64% Sn), 86 (×2, 92% Sn), 115 (×2, 74% As), 117 (73% As), 136 (80% Sn), 143 (×2, 66% As), 158 (×2, 73% As), 162 (56% Sn), 172 (66% As).", "Each element's frequency in cm⁻¹, if one of its atoms moved in every primitive cell, all in step, with the other atoms held, as a root mean square over sites and directions: Sn 95 and As 123. The root mean square of all the frequencies at Γ, with the three acoustic ones as zero, is 108 cm⁻¹."]}, "run_times": {"this_calculation": ["Our DFT code, r²SCAN+rVV10 finite-difference Γ-point phonons with their ground state (7 atoms, 675 k-points): 3.2 min on 16 vCPUs (Intel Xeon)."]}}